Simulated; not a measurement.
{"formula": "EuBi2O4Cl", "space_group": "P4/mmm", "property": "lattice thermal conductivity", "of": {"temperature_K": 600}, "method": {"name": "the phonons' Boltzmann equation with three-phonon, four-phonon and isotope scattering but none by spins, and wave-like tunnelling between branches, on forces from r²SCAN", "program": "The DFT code, phono3py 4.13 and FourPhonon 1.3, with our own scripts for the force constants", "known_error": "In our test of r²SCAN near 300 K on 7 crystals with such strongly damped phonons, it was typically a factor of 1.4 from the measured value, and mostly too low. None of those was a metal or a magnet, or held hydrogen."}, "notes": ["The conductivity is a mean over directions, for the perfect lattice as it is at 0 K, whether or not that survives to this temperature.", "The force constants were fitted to the forces in 48 randomly displaced supercells, with Born charges found by perturbation theory with PBEsol+U, on the crystal as relaxed in that, with a U of 8.8 eV on Eu.", "The strongest bonds set the cubic forces' share, which says little of a loosely held atom.", "The carriers' medians are weighted by the heat that each mode carries, and that of the free path needn't be the product of the other two. These medians follow whichever modes still carry the heat, so more scattering can raise them.", "The carriers' speed along a direction is only its part that way, and the figures that name no direction are of the mean.", "Branches are counted from the lowest at each wavevector.", "The phonons' mesh has 1,575 wavevectors, and a listed mode's share of the heat is that of all its equivalent wavevectors together. The modes nearest Γ also stand for the longer waves that the mesh misses, so their shares, and those of the lowest frequencies, depend on the mesh. The four-phonon rates are sampled at random, so the lifetime and share of a mode that is scattered mostly that way can be far off.", "Tunnelling between branches is in the conductivity, and is left out of the shares of the heat and of the medians.", "The heat capacity and the diffusivity too are the vibrations' alone.", "Wavevectors q are in the reciprocal axes of the conventional cell.", "The vibrations are calculated without spin–orbit coupling, which can shift them with such heavy atoms.", "The remaining notes are on the crystal's structure and ground state.", "r²SCAN puts Eu's filled 4f levels too high, which narrows the gap of a compound of divalent Eu or closes it, and its volume can be 5% too small. It also binds trivalent Eu too weakly, by about 0.6 eV for each Eu atom beyond its usual error, in our test against measurement.", "Beside the open 4f shell of trivalent Ce, Eu or Yb, the gap in r²SCAN usually opens at the 4f levels, and was 4 to 8 times too narrow in our tests on five oxides.", "r²SCAN can choose the wrong magnetic order, or give one to a crystal that really has none."], "caution": "Some of these results are doubtful; see the notes after them.", "structure": {"cell": {"a": 3.891, "c": 9.032}, "sites": [["Eu", "1a", 0, 0, 0], ["Bi", "2h", 0.5, 0.5, 0.2794], ["O", "4i", 0, 0.5, 0.1583], ["Cl", "1b", 0, 0, 0.5]], "relaxed_in": "r²SCAN", "starting_structure": "a measured one from the Crystallography Open Database"}, "values": {"conductivity_W_per_m_K": 3.4, "conductivity_by_axis_W_per_m_K": {"a": 4.8, "b": 4.8, "c": 0.71}, "isotopically_pure_conductivity_W_per_m_K": 3.4, "conductivity_in_100_nm_grains_W_per_m_K": 3.0, "conductivity_by_axis_within_one_100_nm_grain_W_per_m_K": {"a": 4.2, "b": 4.2, "c": 0.61}, "frequency_below_which_heat_is_carried_in_100_nm_grains_cm-1": {"50%": 70, "90%": 337}, "percent_of_heat_by_the_lowest_three_branches_in_100_nm_grains": 60, "lattice_thermal_diffusivity_mm2_per_s": 1.5, "isochoric_heat_capacity_MJ_per_m3_K": 2.33, "heat_carriers": {"median_free_path_nm": 11, "median_speed_km_per_s": 2.2, "median_lifetime_ps": 5.6, "percent_of_heat_capacity_that_carries_half_the_heat": 3.5}, "heat_carriers_along_the_best_direction": {"median_speed_km_per_s": 2.0, "median_lifetime_ps": 5.3, "percent_of_heat_capacity_that_carries_half_the_heat": 2.3}, "heat_carriers_along_the_worst_direction": {"median_speed_km_per_s": 1.1, "median_lifetime_ps": 12, "percent_of_heat_capacity_that_carries_half_the_heat": 0.33}, "frequency_below_which_heat_is_carried_cm-1": {"50%": 64, "90%": 327}, "percent_of_heat_by_frequency_cm-1": {"0 to 50": 35, "50 to 100": 38, "100 to 150": 7, "150 to 200": 2, "200 to 250": 0, "250 to 300": 3, "300 to 350": 7, "350 to 400": 4, "over 400": 3}, "percent_of_heat_by_branch": {"1": 22, "2": 24, "3": 18, "4": 6, "5": 4, "6": 1, "7 to 24": 25}, "modes_that_carry_the_most_heat": [{"branch": 3, "at": "q = (1/15, 1/15, 1/7)", "equivalent_wavevectors": 8, "frequency_cm-1": 41, "speed_km_per_s": 4.4, "lifetime_ps": 12, "percent_of_heat": 1.6}, {"branch": 3, "at": "q = (1/15, 0, 0)", "equivalent_wavevectors": 4, "frequency_cm-1": 26, "speed_km_per_s": 4.5, "lifetime_ps": 16, "percent_of_heat": 1.5}, {"branch": 3, "at": "q = (1/15, 1/15, 0)", "equivalent_wavevectors": 4, "frequency_cm-1": 41, "speed_km_per_s": 4.7, "lifetime_ps": 16, "percent_of_heat": 1.4}, {"branch": 2, "at": "q = (2/15, 1/15, 1/7)", "equivalent_wavevectors": 16, "frequency_cm-1": 32, "speed_km_per_s": 2.6, "lifetime_ps": 16, "percent_of_heat": 1.3}, {"branch": 3, "at": "q = (1/15, 0, 1/7)", "equivalent_wavevectors": 8, "frequency_cm-1": 28, "speed_km_per_s": 3.9, "lifetime_ps": 11, "percent_of_heat": 1.3}, {"branch": 2, "at": "q = (1/15, 0, 0)", "equivalent_wavevectors": 4, "frequency_cm-1": 18, "speed_km_per_s": 3.0, "lifetime_ps": 30, "percent_of_heat": 1.3}, {"branch": 2, "at": "q = (1/15, 0, 1/7)", "equivalent_wavevectors": 8, "frequency_cm-1": 20, "speed_km_per_s": 2.8, "lifetime_ps": 19, "percent_of_heat": 1.2}, {"branch": 3, "at": "q = (2/15, 1/15, 1/7)", "equivalent_wavevectors": 16, "frequency_cm-1": 59, "speed_km_per_s": 3.5, "lifetime_ps": 6.9, "percent_of_heat": 1.0}], "heat_capacity_weighted_anharmonic_linewidth_percent_of_frequency": 6.1, "cubic_forces_at_classical_thermal_displacements_percent_of_harmonic": 21, "four_phonon_percent_of_heat_carrying_phonons_scattering": 15, "tunnelling_percent_of_conductivity": 9}, "ground_state": {"method": "r²SCAN", "program": "dft", "energy_above_hull_meV_per_atom": 0, "magnetic_order": "antiferromagnetic"}, "notes_on_the_results": {"notes": ["The forces are those of the antiferromagnetic state that was calculated, at 0 K. Its spins then have less symmetry than the crystal, so the fit averages the force constants over their domains, and misses the harmonic forces by 2.8%. Heat that the spins carry is left out, and so is their scattering of phonons. That scattering would lower the lattice's part, above all where the spins are disordered. In our test at 300 K, MnF₂, MnO and MnTe, and NiO and Fe₂O₃ with a U, came out at 0.7 to 1.4 times their measured conductivities, but Cr₂O₃ at 3.4 times.", "The conductivity would be 25% higher without four-phonon scattering, and unchanged in the relaxation-time approximation.", "Our own correction for the longest sound waves, which phono3py's mesh samples poorly, gives 4% of the conductivity.", "The grains' walls are taken to scatter every phonon. The conductivity in grains includes 0.31 W/(m K) of tunnelling, which was calculated again with the walls' scattering added to the modes' widths. The values by axis within one grain include tunnelling.", "Tunnelling isn't calculated again for the mean values without four-phonon scattering and with one isotope of each element, but is held at 0.31 W/(m K).", "By the fitted force constants, the lowest optical mode at Γ is 56 cm⁻¹, moving the atoms mostly perpendicular to c, with 96% of its kinetic energy on Bi; and the lowest mode of the waves that double the cell, at Z, is 22 cm⁻¹, moving the atoms mostly perpendicular to c, with 67% of its kinetic energy on Bi and 23% on Eu. Under 40 cm⁻¹ the fit can be off by tens of cm⁻¹, and can hide a weak instability. A mode can be low because its atoms are heavy, so these shares needn't show which atom is held most loosely.", "At 600 K its phonons are strongly damped. Heat then also shifts their frequencies, which is left out, and can change the value by a third or more.", "A separate calculation of its harmonic spectrum, by frozen waves, found no imaginary mode at its own wavevectors.", "The remaining notes are on the crystal's structure and ground state.", "Its Eu has a moment of about 6 μB, which marks it as trivalent, or nearly so. The real trivalent ion has no moment in its ground state, since its orbital moment, which is left out here, cancels its spin. r²SCAN also puts its one empty majority-spin 4f level at or just above the Fermi level, which closes any real gap or makes it far too narrow."]}, "run_times": {"this_property": ["Drawing of randomly displaced supercells: 2 s on 4 vCPUs (AMD EPYC).", "r²SCAN single point, 52 runs (spin-polarised): from 19 s (48 atoms, 2×2×2 k-mesh) to 1.9 min (80 atoms, 18 k-points) on 16 vCPUs (AMD EPYC), summing to 39 min.", "PBEsol+U single point, 4 runs (16 atoms, spin-polarised): from 8 s (24 k-points, light settings) to 13 s (32 k-points) on 4 vCPUs (AMD EPYC), summing to 39 s.", "PBEsol+U search for the lowest filling of the orbitals, 2 runs (16 atoms, 12 k-points, spin-polarised, light settings): 7 to 26 s each on 4 vCPUs (AMD EPYC).", "PBEsol+U relaxation (16 atoms, 32 k-points, spin-polarised, 7 steps): 24 s on 4 vCPUs (AMD EPYC).", "PBEsol+U relaxation (16 atoms, 150 k-points, spin-polarised, 2 steps): 14 s on 16 vCPUs (AMD EPYC).", "PBEsol+U single point with band energies, 2 runs (16 atoms, 150 k-points, spin-polarised): 11 s (bands at 16 k-points) and 16 s (bands at 65 k-points) on 16 vCPUs (AMD EPYC).", "PBEsol+U DFPT permittivity and Born charges with their ground state (16 atoms, 80 k-points, further k-points of its own for the field's response, spin-polarised): 1.7 min on 16 vCPUs (AMD EPYC).", "phono3py and FourPhonon, phonon Boltzmann transport with three-phonon scattering and randomly sampled four-phonon processes, after a fit of force constants to given forces (8 atoms, 1,575 three-phonon q-points): 3.7 min on 16 vCPUs (AMD EPYC).", "Together these used 12 vCPU-hours."]}}